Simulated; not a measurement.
{"formula": "(C6H8N4)I2", "space_group": "C2/m", "property": "electric field gradients and quadrupole couplings", "method": {"name": "r²SCAN+rVV10", "program": "dft", "known_error": "In our tests on 74 crystals, 83 quadrupole couplings of various elements lay typically 10% from the measured ones, and within 25% four times in five, though small ones can be far off."}, "notes": ["The gradients are for atoms at rest. Vzz is the tensor's principal value of largest size. A coupling is the size of eQVzz/h, for the isotope's tabulated quadrupole moment Q (Stone, IAEA, INDC(NDS)-0833, 2021). A site's number counts its element's sites in the structure's order.", "Spin–orbit coupling is left out, which can move the gradients at and beside I. In our tests it moved some heavy elements' by next to nothing, and Bi's in Bi₂Se₃ by over half.", "Our tests had no ²H, and no ¹⁴N in a molecule. Where water or a CH₃, NH₃ or NH₄ group turns, a measured coupling is an average, and can be far smaller.", "The remaining notes are on the crystal's structure and ground state.", "In a crystal of molecules, the gap in r²SCAN+rVV10 was typically 35 to 45% narrower than by G₀W₀ in our tests.", "With spin–orbit coupling a gap in r²SCAN+rVV10 is usually too narrow, so it needn't be nearer the real one than the gap without."], "caution": "Some of these results are doubtful; see the notes after them.", "values": {"sites": {"C1": {"Vzz_1e21_V_per_m2": 0.92, "asymmetry": 0.18}, "C2": {"Vzz_1e21_V_per_m2": -2.98, "asymmetry": 0.38}, "H1": {"Vzz_1e21_V_per_m2": 2.79, "asymmetry": 0.09, "isotope": "2H", "quadrupole_coupling_size_MHz": 0.193, "highest_NQR_line_MHz": 0.149}, "H2": {"Vzz_1e21_V_per_m2": 3.02, "asymmetry": 0.15, "isotope": "2H", "quadrupole_coupling_size_MHz": 0.209, "highest_NQR_line_MHz": 0.164}, "N": {"Vzz_1e21_V_per_m2": 7.12, "asymmetry": 0.83, "isotope": "14N", "quadrupole_coupling_size_MHz": 3.52, "highest_NQR_line_MHz": 3.37}, "I": {"Vzz_1e21_V_per_m2": 4.1, "asymmetry": 0.28, "Vzz_axis": "along b", "isotope": "127I", "quadrupole_coupling_size_MHz": 68.2, "highest_NQR_line_MHz": 20.1}}}, "structure": {"cell": {"a": 13.469, "b": 7.499, "c": 5.145, "beta": 107.75}, "sites": [["C", "4i", 0.0367, 0, 0.1359], ["C", "8j", 0.0796, 0.1484, 0.2951], ["H", "8j", 0.0679, 0.2896, 0.257], ["H", "8j", 0.1863, 0.1592, 0.6987], ["N", "8j", 0.1442, 0.0891, 0.5299], ["I", "4i", 0.3422, 0, 0.1441]], "relaxed_in": "r²SCAN+rVV10", "starting_structure": "a measured one from the Crystallography Open Database"}, "ground_state": {"method": "r²SCAN+rVV10", "program": "dft", "energy_above_hull_meV_per_atom": 240, "magnetic_order": "none"}, "notes_on_the_results": {"notes": ["By Löwdin's projections, I's p orbital along the axis of Vzz holds 1.88 electrons, and the two across it 1.92 each on average. These counts move charge from anions to cations, so they compare only between sites with like neighbours, and to about 0.03 electron. In our tests an imbalance of under 0.2 electron followed the gradient poorly.", "Where the asymmetry is near 1, Vzz's sign and axis say little."]}, "run_times": {"this_property": ["r²SCAN+rVV10 single point with electric field gradients (20 atoms, 147 k-points): 8 s on 16 vCPUs (AMD EPYC).", "r²SCAN+rVV10 single point (20 atoms, 147 k-points): 9 s on 16 vCPUs (AMD EPYC).", "Together these used 4.5 vCPU-minutes."]}}